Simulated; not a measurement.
{"series": "Ions by the loss of X from Si(vinyl)X3, in the gas", "what_changes": "the ligand X", "about": "These values are gathered from the members' own records, and the series may have further members that aren't given here. A pair of members is compared in the methods that have both. The methods disagree on it if two put it in opposite orders, each by more than any stated margin, and it's otherwise too close to tell if one is within that margin. Signs are counted likewise. A percentage is null where the mean size is within the margin. Agreement between methods doesn't show that they're right.", "quantities": [{"quantity": "the threshold at 0 K of dissociative attachment, with the electron on what is lost, in eV", "methods_and_checks": ["A threshold is the least energy that an electron has to bring for the parts at rest, with no barrier or resonance calculated, and a negative one means that the step gives out energy. Single points in PySCF, in a triple-zeta basis with diffuse functions (quadruple zeta for CCSD(T)), on ωB97X-D3(BJ) structures, with a shared spin–orbit shift and, unless the value is vertical, zero-point energy. A member may never have been made. Each ion has the lowest form that any start reached. Other isomers weren't searched for, and may lie lower. Thresholds of attachment aren't checked against measurements."], "members": [{"member": "e⁻ + SiH3(vinyl) → SiH2(vinyl) + H⁻ (X = H)", "ωB97M-V": 3.09, "PBE0-D3(BJ)": 3.03, "r²SCAN-D4": 2.92, "B2GP-PLYP-D3(BJ)": 3.25, "CCSD(T)": 3.12}, {"member": "e⁻ + SiMe3(vinyl) → SiMe2(vinyl) + CH3⁻ (X = Me)", "ωB97M-V": 3.89, "PBE0-D3(BJ)": 3.76, "r²SCAN-D4": 3.63, "B2GP-PLYP-D3(BJ)": 3.83, "CCSD(T)": 3.81}, {"member": "e⁻ + Si(vinyl)F3 → Si(vinyl)F2 + F⁻ (X = F)", "ωB97M-V": 3.7, "PBE0-D3(BJ)": 3.52, "r²SCAN-D4": 3.55, "B2GP-PLYP-D3(BJ)": 3.6, "CCSD(T)": 3.74}, {"member": "e⁻ + Si(vinyl)Cl3 → Si(vinyl)Cl2 + Cl⁻ (X = Cl)", "ωB97M-V": 1.24, "PBE0-D3(BJ)": 1.1, "r²SCAN-D4": 1.03, "B2GP-PLYP-D3(BJ)": 1.17, "CCSD(T)": 1.23}], "agreement": {"margin": 0.05, "all methods": {"on_each_member's_sign": {"agree": 4, "disagree": 0}, "on_each_pair's_order": {"agree": 6, "disagree": 0}}, "PBE0-D3(BJ) against ωB97M-V": {"on_each_member's_sign": {"agree": 4, "disagree": 0}, "on_each_pair's_order": {"agree": 6, "disagree": 0}, "mean_difference": -0.128, "mean_absolute_difference_as_percent_of_the_mean_size": 4.3, "mean_absolute_difference_in_changes_between_members_as_percent_of_their_mean_size": 4.3}, "r²SCAN-D4 against ωB97M-V": {"on_each_member's_sign": {"agree": 4, "disagree": 0}, "on_each_pair's_order": {"agree": 6, "disagree": 0}, "mean_difference": -0.198, "mean_absolute_difference_as_percent_of_the_mean_size": 6.6, "mean_absolute_difference_in_changes_between_members_as_percent_of_their_mean_size": 4.3}, "B2GP-PLYP-D3(BJ) against ωB97M-V": {"on_each_member's_sign": {"agree": 4, "disagree": 0}, "on_each_pair's_order": {"agree": 6, "disagree": 0}, "mean_difference": -0.0175, "mean_absolute_difference_as_percent_of_the_mean_size": 3.3, "mean_absolute_difference_in_changes_between_members_as_percent_of_their_mean_size": 9.2}, "CCSD(T) against ωB97M-V": {"on_each_member's_sign": {"agree": 4, "disagree": 0}, "on_each_pair's_order": {"agree": 6, "disagree": 0}, "mean_difference": -0.005, "mean_absolute_difference_as_percent_of_the_mean_size": 1.3, "mean_absolute_difference_in_changes_between_members_as_percent_of_their_mean_size": 4.7}}}, {"quantity": "the threshold at 0 K of dissociative ionisation, in eV", "methods_and_checks": ["A threshold is the least energy that an electron has to bring for the parts at rest, with no barrier or resonance calculated, and a negative one means that the step gives out energy. Single points in PySCF, in a triple-zeta basis with diffuse functions (quadruple zeta for CCSD(T)), on ωB97X-D3(BJ) structures, with a shared spin–orbit shift and, unless the value is vertical, zero-point energy. A member may never have been made. Each ion has the lowest form that any start reached. Other isomers weren't searched for, and may lie lower. The check that follows covers only the members that are marked as within it. On 16 measured thresholds of dissociative ionisation (of halomethanes, three hydrides and three carbonyls), ωB97M-V is off by a mean of 0.25 eV (2.1%), which passes the limit of 3% that was set beforehand, as do its trends."], "members": [{"member": "e⁻ + SiH3(vinyl) → SiH2(vinyl)⁺ + H + 2 e⁻ (X = H)", "ωB97M-V": 10.88, "PBE0-D3(BJ)": 10.85, "r²SCAN-D4": 10.94, "B2GP-PLYP-D3(BJ)": 10.81, "CCSD(T)": 11.01}, {"member": "e⁻ + SiMe3(vinyl) → SiMe2(vinyl)⁺ + CH3 + 2 e⁻ (X = Me)", "ωB97M-V": 9.94, "PBE0-D3(BJ)": 9.88, "r²SCAN-D4": 9.77, "B2GP-PLYP-D3(BJ)": 9.85, "CCSD(T)": 10.05}, {"member": "e⁻ + Si(vinyl)F3 → Si(vinyl)F2⁺ + F + 2 e⁻ (X = F)", "ωB97M-V": 14.36, "PBE0-D3(BJ)": 14.26, "r²SCAN-D4": 14.4, "B2GP-PLYP-D3(BJ)": 14.37, "CCSD(T)": 14.54}, {"member": "e⁻ + Si(vinyl)Cl3 → Si(vinyl)Cl2⁺ + Cl + 2 e⁻ (X = Cl)", "ωB97M-V": 11.8, "PBE0-D3(BJ)": 11.79, "r²SCAN-D4": 11.81, "B2GP-PLYP-D3(BJ)": 11.73, "CCSD(T)": 11.86}], "agreement": {"margin": 0.05, "all methods": {"on_each_member's_sign": {"agree": 4, "disagree": 0}, "on_each_pair's_order": {"agree": 6, "disagree": 0}}, "PBE0-D3(BJ) against ωB97M-V": {"on_each_member's_sign": {"agree": 4, "disagree": 0}, "on_each_pair's_order": {"agree": 6, "disagree": 0}, "mean_difference": -0.05, "mean_absolute_difference_as_percent_of_the_mean_size": 0.4, "mean_absolute_difference_in_changes_between_members_as_percent_of_their_mean_size": 2.1}, "r²SCAN-D4 against ωB97M-V": {"on_each_member's_sign": {"agree": 4, "disagree": 0}, "on_each_pair's_order": {"agree": 6, "disagree": 0}, "mean_difference": -0.015, "mean_absolute_difference_as_percent_of_the_mean_size": 0.6, "mean_absolute_difference_in_changes_between_members_as_percent_of_their_mean_size": 5.1}, "B2GP-PLYP-D3(BJ) against ωB97M-V": {"on_each_member's_sign": {"agree": 4, "disagree": 0}, "on_each_pair's_order": {"agree": 6, "disagree": 0}, "mean_difference": -0.055, "mean_absolute_difference_as_percent_of_the_mean_size": 0.5, "mean_absolute_difference_in_changes_between_members_as_percent_of_their_mean_size": 2.1}, "CCSD(T) against ωB97M-V": {"on_each_member's_sign": {"agree": 4, "disagree": 0}, "on_each_pair's_order": {"agree": 6, "disagree": 0}, "mean_difference": 0.12, "mean_absolute_difference_as_percent_of_the_mean_size": 1.0, "mean_absolute_difference_in_changes_between_members_as_percent_of_their_mean_size": 2.7}}}, {"quantity": "the threshold at 0 K of dissociative attachment, with the electron on what remains, in eV", "methods_and_checks": ["A threshold is the least energy that an electron has to bring for the parts at rest, with no barrier or resonance calculated, and a negative one means that the step gives out energy. Single points in PySCF, in a triple-zeta basis with diffuse functions (quadruple zeta for CCSD(T)), on ωB97X-D3(BJ) structures, with a shared spin–orbit shift and, unless the value is vertical, zero-point energy. A member may never have been made. Each ion has the lowest form that any start reached. Other isomers weren't searched for, and may lie lower. Thresholds of attachment aren't checked against measurements."], "members": [{"member": "e⁻ + SiH3(vinyl) → SiH2(vinyl)⁻ + H (X = H)", "ωB97M-V": 2.49, "PBE0-D3(BJ)": 2.38, "r²SCAN-D4": 2.4, "B2GP-PLYP-D3(BJ)": 2.54, "CCSD(T)": 2.52}, {"member": "e⁻ + SiMe3(vinyl) → SiMe2(vinyl)⁻ + CH3 (X = Me)", "ωB97M-V": 2.89, "PBE0-D3(BJ)": 2.82, "r²SCAN-D4": 2.65, "B2GP-PLYP-D3(BJ)": 2.85, "CCSD(T)": 2.81}, {"member": "e⁻ + Si(vinyl)F3 → Si(vinyl)F2⁻ + F (X = F)", "ωB97M-V": 5.15, "PBE0-D3(BJ)": 5.1, "r²SCAN-D4": 5.3, "B2GP-PLYP-D3(BJ)": 5.28, "CCSD(T)": 5.29}, {"member": "e⁻ + Si(vinyl)Cl3 → Si(vinyl)Cl2⁻ + Cl (X = Cl)", "ωB97M-V": 2.42, "PBE0-D3(BJ)": 2.46, "r²SCAN-D4": 2.53, "B2GP-PLYP-D3(BJ)": 2.44, "CCSD(T)": 2.42}], "agreement": {"margin": 0.05, "all methods": {"on_each_member's_sign": {"agree": 4, "disagree": 0}, "on_each_pair's_order": {"agree": 5, "disagree": 1}}, "PBE0-D3(BJ) against ωB97M-V": {"on_each_member's_sign": {"agree": 4, "disagree": 0}, "on_each_pair's_order": {"agree": 5, "disagree": 1}, "mean_difference": -0.0475, "mean_absolute_difference_as_percent_of_the_mean_size": 2.1, "mean_absolute_difference_in_changes_between_members_as_percent_of_their_mean_size": 5.5}, "r²SCAN-D4 against ωB97M-V": {"on_each_member's_sign": {"agree": 4, "disagree": 0}, "on_each_pair's_order": {"agree": 5, "disagree": 1}, "mean_difference": -0.0175, "mean_absolute_difference_as_percent_of_the_mean_size": 4.6, "mean_absolute_difference_in_changes_between_members_as_percent_of_their_mean_size": 15.9}, "B2GP-PLYP-D3(BJ) against ωB97M-V": {"on_each_member's_sign": {"agree": 4, "disagree": 0}, "on_each_pair's_order": {"agree": 6, "disagree": 0}, "mean_difference": 0.04, "mean_absolute_difference_as_percent_of_the_mean_size": 1.9, "mean_absolute_difference_in_changes_between_members_as_percent_of_their_mean_size": 6.3}, "CCSD(T) against ωB97M-V": {"on_each_member's_sign": {"agree": 4, "disagree": 0}, "on_each_pair's_order": {"agree": 6, "disagree": 0}, "mean_difference": 0.0225, "mean_absolute_difference_as_percent_of_the_mean_size": 1.9, "mean_absolute_difference_in_changes_between_members_as_percent_of_their_mean_size": 8.0}}}]}